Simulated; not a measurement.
{"formula": "Y2Au8Ga", "space_group": "Immm", "property": "Bader charges", "method": {"name": "r²SCAN, with Bader's analysis of the density", "program": "our DFT code", "known_error": "In our tests on over 100 crystals, our DFT code's and VASP's mean charges of an element differed by 0.01 e in the median, and by about 0.3 e at most, in perchlorates, where our DFT code's match a calculation with all the electrons."}, "notes": ["Sites are numbered by element in the order of the structure's list, and are given only where an element's atoms differ by 0.05 e or more.", "A Bader charge is not an oxidation state: in a salt it's usually smaller, and in an alloy it also counts how the atoms share the space.", "Our own script averages the atoms' charges, and gives any maximum of the density on a bond between two like atoms of a non-metal or metalloid to those atoms.", "Electrons between the atoms, as in an electride, count as an atom's unless the density has a maximum there.", "The values leave out spin–orbit coupling."], "structure": {"cell": {"a": 4.997, "b": 6.699, "c": 12.874}, "sites": [["Y", "4i", 0, 0, 0.2053], ["Au", "4g", 0, 0.2222, 0], ["Au", "4j", 0.5, 0, 0.3271], ["Au", "8l", 0, 0.2929, 0.3781], ["Ga", "2c", 0.5, 0.5, 0]], "relaxed_in": "r²SCAN", "starting_structure": "a calculated one from the Alexandria database"}, "values": {"mean_charges_e": {"Y": 1.87, "Au": -0.56, "Ga": 0.77}, "charges_of_unlike_sites_e": {"Au1": -0.43, "Au2": -0.55, "Au3": -0.64}, "mean_basin_volumes_Å3": {"Y": 13.9, "Au": 21.9, "Ga": 12.8}}, "ground_state": {"method": "r²SCAN", "program": "our DFT code", "energy_above_hull_meV_per_atom": 47, "magnetic_order": "none"}, "run_times": {"this_property": ["Our DFT code, r²SCAN single point with Bader charges (11 atoms, 432 k-points): 34 s on 4 vCPUs (AMD EPYC)."]}}